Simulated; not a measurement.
{"series": "Core levels after adsorption of the halogens on hydroxylated monoclinic HfO₂(-111), with 2.3 terminal OH and 2.3 bridging OH per nm²", "what_changes": "the halogen", "about": "These values are gathered from the members' own records, and the series may have further members that aren't given here. A pair of members is compared in the methods that have both. The methods disagree on it if two put it in opposite orders, each by more than any stated margin, and it's otherwise too close to tell if one is within that margin. Signs are counted likewise. A percentage is null where the mean size is within the margin. Agreement between methods doesn't show that they're right.", "quantities": [{"quantity": "shift of the named atom's line from the free molecule's, in eV", "methods_and_checks": ["Plane-wave PAW DFT in VASP 6.6.1, as the difference of total energies with and without a core hole, corrected on a surface for the hole's periodic images. Each functional takes the same structure, which r²SCAN+rVV10 in our DFT code relaxed, mostly from a learned potential's proposal. Each element's binding energies are tied to one measured line, so the functionals' agreement on their size shows little, and it's their changes between members that test them. The runs have a frozen core, and on our test molecules r²SCAN's 2p shifts of Al, Si, P and S were on average 6 to 7% larger than all-electron PySCF's, by up to 0.6 eV, and some metals' were off by as large a share or more. A small shift whose initial- and final-state parts nearly cancel can be off by a larger one. A member with unlike atoms of an element gives the sort that its note names. Unless the quantity names an element, that atom can be of another element from one member to the next, as the one that binds comes first. Outside metals each face has its own zero, its vacuum level, so a change of binding energy between faces includes that of their potentials, and spectra wouldn't show it as it stands. Members can differ in their site and coverage, and their own records have the known errors."], "members": [{"member": "Cl2", "note": "2p3/2 of Cl in Cl2, bonded to Cl, and to Hf of the surface; counted from free Cl2's Cl bonded to Cl; its own record has a doubt; its sort is unchecked against measurements. Its energy was slow to settle, probably as electrons drifted into a level that the hole pulls down, so every functional's value may include some or all of that transfer. Its values, but for PBEsol's, are from a second start, which stops sooner, with less transfer of electrons, and where a transfer is real the first may be the better.", "r²SCAN": -2.35, "HSE06": -2.07, "PBEsol": -2.46}, {"member": "Br2", "note": "3d5/2 of Br in Br2, bonded to Br, and to Hf of the surface; counted from free Br2's Br bonded to Br; its own record has a doubt; its sort is unchecked against measurements. Its energy was slow to settle, probably as electrons drifted into a level that the hole pulls down, so every functional's value may include some or all of that transfer.", "r²SCAN": -2.0, "HSE06": -1.78, "PBEsol": -2.08}], "agreement": {"margin": 0.1, "all methods": {"on_each_member's_sign": {"agree": 2, "disagree": 0}, "on_each_pair's_order": {"agree": 1, "disagree": 0}}, "HSE06 against r²SCAN": {"on_each_member's_sign": {"agree": 2, "disagree": 0}, "on_each_pair's_order": {"agree": 1, "disagree": 0}, "mean_difference": 0.25, "mean_absolute_difference_as_percent_of_the_mean_size": 11.5, "mean_absolute_difference_in_changes_between_members_as_percent_of_their_mean_size": 17.1}, "PBEsol against r²SCAN": {"on_each_member's_sign": {"agree": 2, "disagree": 0}, "on_each_pair's_order": {"agree": 1, "disagree": 0}, "mean_difference": -0.095, "mean_absolute_difference_as_percent_of_the_mean_size": 4.4, "mean_absolute_difference_in_changes_between_members_as_percent_of_their_mean_size": 8.6}}}, {"quantity": "shift from the substrate's own line, of a surface atom that the species has changed, in eV", "methods_and_checks": ["Plane-wave PAW DFT in VASP 6.6.1, as the difference of total energies with and without a core hole, corrected on a surface for the hole's periodic images. Each functional takes the same structure, which r²SCAN+rVV10 in our DFT code relaxed, mostly from a learned potential's proposal. Each element's binding energies are tied to one measured line, so the functionals' agreement on their size shows little, and it's their changes between members that test them. The runs have a frozen core, and on our test molecules r²SCAN's 2p shifts of Al, Si, P and S were on average 6 to 7% larger than all-electron PySCF's, by up to 0.6 eV, and some metals' were off by as large a share or more. A small shift whose initial- and final-state parts nearly cancel can be off by a larger one. A member with unlike atoms of an element gives the sort that its note names. Unless the quantity names an element, that atom can be of another element from one member to the next, as the one that binds comes first. Outside metals each face has its own zero, its vacuum level, so a change of binding energy between faces includes that of their potentials, and spectra wouldn't show it as it stands. Members can differ in their site and coverage, and their own records have the known errors."], "members": [{"member": "Cl2", "note": "4f7/2 of surface Hf bonded to 6 O, and to Cl of the species; its sort is unchecked against measurements", "r²SCAN": 0.19, "HSE06": 0.23, "PBEsol": 0.18}, {"member": "Br2", "note": "4f7/2 of surface Hf bonded to 6 O, and to Br of the species; its sort is unchecked against measurements", "r²SCAN": 0.16, "HSE06": 0.19, "PBEsol": 0.14}], "agreement": {"margin": 0.1, "all methods": {"on_each_member's_sign": {"agree": 2, "disagree": 0}, "on_each_pair's_order": {"agree": 0, "disagree": 0, "too_close_to_tell": 1}}, "HSE06 against r²SCAN": {"on_each_member's_sign": {"agree": 2, "disagree": 0}, "on_each_pair's_order": {"agree": 0, "disagree": 0, "too_close_to_tell": 1}, "mean_difference": 0.035, "mean_absolute_difference_as_percent_of_the_mean_size": 20.0, "mean_absolute_difference_in_changes_between_members_as_percent_of_their_mean_size": null}, "PBEsol against r²SCAN": {"on_each_member's_sign": {"agree": 2, "disagree": 0}, "on_each_pair's_order": {"agree": 0, "disagree": 0, "too_close_to_tell": 1}, "mean_difference": -0.015, "mean_absolute_difference_as_percent_of_the_mean_size": 8.6, "mean_absolute_difference_in_changes_between_members_as_percent_of_their_mean_size": null}}}]}